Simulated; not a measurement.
{"formula": "MnZr5N6", "space_group": "C2/m", "property": "relaxed structure and formation energy", "method": {"name": "r²SCAN", "program": "dft", "known_error": "On magnetic metals in our tests, it missed measured formation enthalpies by 0.08 eV per atom and volumes by 2% on average. Its competing phases and elements may have used any of our builds. Put on one zero, their energies agreed within 0.13 meV per atom in nine of ten, but about one magnetic run in fifty ended in another state."}, "notes": ["A learned potential took the relaxation's first steps, and DFT finished it. No distortion of lower symmetry was looked for, except any that an order of spins or orbitals brings, so the crystal may be unstable against one.", "The hull is built from a list of measured and predicted phases of these elements, in the same method. Most of those were relaxed by a learned potential and then loosely by DFT, which in a few left the potential's cell as it was.", "In our tests the cohesive energies of 22 transition metals missed by 0.4 eV per atom on average, and a compound carries its elements' errors in proportion.", "The states at the Fermi level are averaged over about 0.1 eV.", "A label such as Zr1 counts that element's sites, in the structure's order.", "Our list of phases has no other structure of this formula, so none was compared.", "r²SCAN can give a metal moments that are too large, or that the real one lacks, and can choose the wrong order."], "structure": {"cell": {"a": 5.591, "b": 9.693, "c": 5.587, "beta": 109.53}, "sites": [["Mn", "2a", 0, 0, 0], ["Zr", "2d", 0, 0.5, 0.5], ["Zr", "4g", 0, 0.3342, 0], ["Zr", "4h", 0, 0.1617, 0.5], ["N", "4i", 0.2513, 0, 0.7523], ["N", "8j", 0.2477, 0.332, 0.746]], "relaxed_in": "r²SCAN", "before_relaxation": {"source": "a calculated one from the Alexandria database", "space_group": "C2/m", "cell": {"a": 5.627, "b": 9.737, "c": 5.625, "beta": 109.41}, "sites": [["Mn", "2a", 0, 0, 0], ["Zr", "2d", 0, 0.5, 0.5], ["Zr", "4g", 0, 0.3337, 0], ["Zr", "4h", 0, 0.1618, 0.5], ["N", "4i", 0.2508, 0, 0.7531], ["N", "8j", 0.2482, 0.3321, 0.7467]]}}, "values": {"formation_energy_eV_per_atom": -1.721, "energy_above_hull_meV_per_atom": 18, "cohesive_energy_eV_per_atom": 6.76, "band_gap_eV": 0.0, "states_at_fermi_level_per_eV_per_atom": 0.29, "unenhanced_sommerfeld_coefficient_mJ_per_K2_per_mol_of_atoms": 0.67, "density_g_per_cm3": 6.93, "volume_Å3_per_atom": 11.89, "magnetic_order": "antiferromagnetic", "kind_of_order_is_decided_in_this_method": true, "net_moment_μB_per_formula_unit": 0.0, "dimensions_of_bonding": 3, "is_polar": false, "nearest_neighbours_Å": {"Zr–N": 2.26, "Mn–N": 2.28}, "neighbours": {"Mn": "6 N (2 at 2.28 and 4 at 2.31 Å) and 12 Zr (4 at 3.20, 6 at 3.22 and 2 at 3.24 Å) [MnN₆ octahedron]", "Zr1": "6 N (4 at 2.28 and 2 at 2.29 Å), 10 Zr (4 at 3.20, 4 at 3.22 and 2 at 3.28 Å) and 2 Mn at 3.22 Å [ZrN₆ octahedron]", "Zr2": "6 N (2 at 2.27 and 4 at 2.29 Å), 9 Zr at 3.21 to 3.26 Å and 3 Mn (2 at 3.22 and 1 at 3.24 Å) [ZrN₆ octahedron]", "Zr3": "6 N (2 at 2.26, 2 at 2.28 and 2 at 2.29 Å), 10 Zr at 3.13 to 3.28 Å and 2 Mn at 3.20 Å [ZrN₆ octahedron]", "N1": "5 Zr (2 at 2.26, 2 at 2.27 and 1 at 2.29 Å) and 1 Mn at 2.28 Å", "N2": "5 Zr (2 at 2.28 and 3 at 2.29 Å) and 1 Mn at 2.31 Å"}, "lowest_mixture_of_other_formulas": [{"formula": "MnZr3N4", "space_group": "Pm-3m", "share_of_atoms": 0.667, "formation_energy_eV_per_atom": -1.633, "structure_is_from": "our own calculations"}, {"formula": "ZrN", "space_group": "P6_3/mmc", "share_of_atoms": 0.333, "formation_energy_eV_per_atom": -1.953, "structure_is_from": "our own calculations"}], "energy_above_that_mixture_meV_per_atom": 18}, "notes_on_the_results": {"notes": ["Through its 6 N, Mn shares edges with 12 Zr, and corners with 6 Zr. Through their 6 N, Zr1 and Zr3 each share edges with 2 Mn and 10 Zr, and corners with 2 Mn and 4 Zr (Zr–N–Zr 178 to 179°). Through its 6 N, Zr2 shares edges with 3 Mn and 9 Zr, and corners with 6 Zr (Zr–N–Zr 178 to 179°).", "The formation energy is relative to antiferromagnetic δ-Mn (lower in r²SCAN than its usual form), ω-Zr (lower in r²SCAN than its usual form) and N₂ molecules.", "The ZrN in the mixture lies 16 meV per atom below a measured form, which is in space group Fm-3m (COD 1538058)."]}, "run_times": {"relaxation_and_ground_state": ["The learned potential PET-OMat, first guess at the structure, which DFT may not use (12 atoms): 7 s on 4 vCPUs (AMD EPYC).", "r²SCAN single point (12 atoms, 4×4×4 k-mesh, spin-polarised): 11 s on 4 vCPUs (AMD EPYC).", "r²SCAN single point, 12 runs (spin-polarised): from 8 s (12 atoms, 288 k-points, light settings) to 91 s (48 atoms, 192 k-points) on 16 vCPUs, summing to 6.2 min.", "r²SCAN relaxation, 6 runs (spin-polarised): from 14 s (12 atoms, 288 k-points, 5 steps) to 2.4 min (48 atoms, 192 k-points, 4 steps) on 16 vCPUs (AMD EPYC), summing to 6.6 min.", "r²SCAN single point with band energies (48 atoms, 192 k-points, bands at 106 k-points, spin-polarised): 3.1 min on 16 vCPUs (AMD EPYC).", "Together these used 4.3 vCPU-hours."]}}